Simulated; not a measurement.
{"formula": "K6Na14MgTl18", "space_group": "Pm-3", "property": "electric field gradients and quadrupole couplings", "method": {"name": "r²SCAN", "program": "dft", "known_error": "In our tests on 74 crystals, 83 quadrupole couplings of various elements lay typically 10% from the measured ones, and within 25% four times in five, though small ones can be far off."}, "notes": ["The gradients are for atoms at rest. Vzz is the tensor's principal value of largest size. A coupling is the size of eQVzz/h, for the isotope's tabulated quadrupole moment Q (Stone, IAEA, INDC(NDS)-0833, 2021). A site's number counts its element's sites in the structure's order.", "Spin–orbit coupling is left out, which can move the gradients at and beside Tl. In our tests it moved some heavy elements' by next to nothing, and Bi's in Bi₂Se₃ by over half.", "We haven't compared a gradient at Tl1 and Tl2 with measurement, so the known error doesn't cover it.", "The remaining notes are on the crystal's structure and ground state.", "With spin–orbit coupling a gap in r²SCAN is usually too narrow, so it needn't be nearer the real one than the gap without."], "caution": "The crystal's structure or ground state is in some doubt; see the notes after the results.", "structure": {"cell": {"a": 10.607}, "sites": [["K", "6f", 0.1878, 0, 0.5], ["Na", "6g", 0.3316, 0.5, 0], ["Na", "8i", 0.2812, 0.2812, 0.2812], ["Mg", "1a", 0, 0, 0], ["Tl", "6h", 0.2796, 0.5, 0.5], ["Tl", "12j", 0, 0.1547, 0.2535]], "relaxed_in": "r²SCAN", "starting_structure": "a calculated one from the Materials Project"}, "values": {"sites": {"K": {"Vzz_1e21_V_per_m2": -1.92, "asymmetry": 0.21, "isotope": "39K", "quadrupole_coupling_size_MHz": 2.79, "highest_NQR_line_MHz": 1.41}, "Na1": {"Vzz_1e21_V_per_m2": 0.25, "asymmetry": 0.55, "Vzz_axis": "along ⟨100⟩", "isotope": "23Na", "quadrupole_coupling_size_MHz": 0.639, "highest_NQR_line_MHz": 0.335}, "Na2": {"Vzz_1e21_V_per_m2": -1.32, "asymmetry": 0.0, "Vzz_axis": "along ⟨111⟩", "isotope": "23Na", "quadrupole_coupling_size_MHz": 3.33, "highest_NQR_line_MHz": 1.66}, "Mg": {"Vzz_1e21_V_per_m2": 0.0}, "Tl1": {"Vzz_1e21_V_per_m2": -10.7, "asymmetry": 0.21}, "Tl2": {"Vzz_1e21_V_per_m2": -11.0, "asymmetry": 0.46}}}, "ground_state": {"method": "r²SCAN", "program": "dft", "energy_above_hull_meV_per_atom": 0, "magnetic_order": "none"}, "notes_on_the_results": {"notes": ["The remaining notes are on the crystal's structure and ground state.", "In r²SCAN, a gap as narrow as this crystal's is often half the real one, or less.", "Spin–orbit coupling takes the ground state's density of states at the Fermi level from 0.00 to 0.03 per eV per atom."]}, "run_times": {"this_property": ["r²SCAN single point with electric field gradients (39 atoms, 32 k-points): 14 s on 16 vCPUs (Intel Xeon)."]}}